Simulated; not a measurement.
{"formula": "LiMgBrCl2", "space_group": "P2_1/m", "property": "band gap", "method": {"name": "HSE06, without phonons or spin–orbit coupling, but for the values that name the coupling", "program": "dft"}, "notes": ["The change that spin–orbit coupling makes to the gap is from HSE06 made self-consistent with it.", "Coordinates of k are in the reciprocal axes of the conventional cell."], "caution": "The crystal's structure or ground state is in some doubt; see the notes after the results.", "structure": {"cell": {"a": 6.405, "b": 3.763, "c": 9.332, "beta": 104.3}, "sites": [["Li", "2e", 0.1912, 0.25, 0.4585], ["Mg", "2e", 0.3589, 0.25, 0.8373], ["Br", "2e", 0.5202, 0.25, 0.3316], ["Cl", "2e", 0.0014, 0.25, 0.6655], ["Cl", "2e", 0.7289, 0.25, 0.0104]], "relaxed_in": "r²SCAN+rVV10", "starting_structure": "a calculated one from the Alexandria database"}, "values": {"band_gap_eV": 6.29, "gap_type": "indirect, but nearly direct", "valence_top_at": "zone-boundary point k = (0, 0, 0.5)", "conduction_bottom_at": "Γ", "least_direct_gap_eV": 6.3, "least_direct_gap_at": "Γ", "band_gap_with_spin_orbit_eV": 6.17, "gap_type_with_spin_orbit": "direct", "valence_top_with_spin_orbit_at": "Γ", "least_direct_gap_with_spin_orbit_eV": 6.17}, "ground_state": {"method": "r²SCAN+rVV10", "program": "dft", "energy_above_hull_meV_per_atom": 20, "band_gap_eV": 5.8, "magnetic_order": "none"}, "notes_on_the_results": {"notes": ["The remaining notes are on the crystal's structure and ground state.", "The crystal's relaxation moved far from the starting structure."], "on_the_method": {"known_error": "In our tests on 19 halides to which it gave over 6 eV, HSE06 was 2 eV narrower than the measured gap on average."}}, "run_times": {"this_property": ["HSE06 single point with band energies (10 atoms, 30 k-points, bands at 6 k-points): 11 s on 16 vCPUs (Intel Xeon).", "r²SCAN+SOC single point with band energies (10 atoms, 30 k-points, with a search for the band edges over many further k-points): 9 s on 16 vCPUs (Intel Xeon).", "HSE06+SOC single point (10 atoms, 30 k-points): 49 s on 16 vCPUs (Intel Xeon).", "r²SCAN single point, 2 runs (10 atoms): 10 s (48 k-points) and 20 s (168 k-points) on 4 vCPUs (Intel Xeon).", "r²SCAN single point with band energies (10 atoms, 48 k-points, bands at 116 k-points): 6 s on 16 vCPUs (Intel Xeon).", "r²SCAN single point with band energies, 2 runs (10 atoms, 48 k-points): 9 s (bands at 10 k-points) and 14 s (bands at 11 k-points) on 4 vCPUs (Intel Xeon).", "Together these used 24 vCPU-minutes."]}}